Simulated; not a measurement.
{"formula": "RhP2", "space_group": "P2_1/c", "property": "point defect", "of": {"defect": "Si on P's site", "site": ["P", "4e", 0.1656, 0.1226, 0.813]}, "method": {"name": "HSE06 supercell at one k-point, with the atoms held where r²SCAN left them after a search in PBEsol, and corrected for its size", "program": "VASP 6.6.1, with our DFT code for the band gap and the permittivities, and pydefect 0.10.1 for the correction", "known_error": "Only two deep acceptors' levels were checked, which were 0.06 and 0.13 eV deeper than measured."}, "notes": ["This method can miss carriers that trap themselves on low-spin Co in its oxides, so it may miss one on Rh here, and a shallow level may in truth be deep.", "Only the nearest neighbours are listed, so longer bonds may be left out.", "A shallow level's depth isn't the hybrid's own, since the model takes its mass and permittivity from the study in r²SCAN."], "caution": "Some of these results are doubtful; see the notes after them.", "structure": {"cell": {"a": 5.766, "b": 5.81, "c": 5.858, "beta": 112.47}, "sites": [["Rh", "4e", 0.2278, 0.0016, 0.2105], ["P", "4e", 0.1656, 0.1226, 0.813], ["P", "4e", 0.3398, 0.6198, 0.1335]], "relaxed_in": "r²SCAN", "starting_structure": "a calculated one from the Materials Project"}, "values": {"host_band_gap_eV": 0.82, "stable_charges": [0, -1], "transition_levels": [{"charges": "0/-1", "above_valence_band_eV": 0.0, "below_conduction_band_eV": 0.82, "kind": "shallow acceptor"}]}, "ground_state": {"method": "r²SCAN", "program": "our DFT code", "energy_above_hull_meV_per_atom": 0, "magnetic_order": "none"}, "notes_on_the_results": {"notes": ["Charges from +1 to −1 were calculated, in a supercell of 72 atoms whose images lie 10.9 Å apart. There, at one mean-value k-point, away from Γ, VASP relaxed seven defect structures with PBEsol, and then, with r²SCAN, the best at each charge that the defect held. A relaxation stops, often at its first step in the second functional, once it is predicted to gain under 4 meV more in the first or 8 meV in the second, and that gain is counted. One that runs out of steps may have up to 50 meV left. The size correction (after Kumagai and Oba) uses a static permittivity of 24 to 27 by axis. Of two sites it is on the one that is lowest at a charge of −1, by 0.01 eV in PBEsol. Its other charges were started only there, and on another site its levels may differ.", "VASP then ran HSE06 on two of the defect's structures and on the perfect cell, with the atoms held. Those are the states that were stable in r²SCAN or might become so, and the hybrid hasn't tested any other charge. The valence-band top is the perfect cell's highest level, moved by r²SCAN's step from its k-point to the true top, and the gap of 0.8 eV is HSE06's by our DFT code.", "As the Fermi level rises through the gap, the defect's charge goes from 0 to −1. (0/−1) is shallow: no deeper state of its hole was found, and a hydrogen-like model with a calculated band mass of 0.39 free-electron masses binds it by under 0.01 eV. No positive state was found to be stable in the gap.", "Counting from the valence-band top, the study from r²SCAN's energies, in the same gap, has (0/−1) shallow, under 0.01 eV from the valence-band top by a hydrogen-like model.", "At a charge of −1, it has 1 P at 2.25 Å and 3 Rh at 2.35 to 2.40 Å, where P had 1 P at 2.22 Å and 3 Rh at 2.33 Å.", "In HSE06 some of the charge is in a band at a charge of 0, so that state is left out.", "These further numbers aren't settled. A state at a charge of 0 isn't counted, since some of the charge is in a band. If it is counted, then by HSE06's own states, at 0 and −1, (0/−1) lies 0.16 eV above the valence-band top. The energy of so spread a hole depends on the cell. At its one k-point, the perfect crystal's highest filled level lies 0.17 eV below the valence-band top, and the hole gains up to 0.12 eV by exchange with itself.", "The remaining notes are on the crystal's structure and ground state.", "In r²SCAN, a gap as narrow as this crystal's is often half the real one, or less."]}, "run_times": {"this_property": ["Our DFT code, r²SCAN single point (12 atoms, 48 k-points): 8 s on 4 vCPUs (AMD EPYC).", "Our DFT code, HSE06 single point with band energies (12 atoms, 90 k-points, bands at 7 k-points): 2.0 min on 16 vCPUs (AMD EPYC).", "Our DFT code, r²SCAN single point with band energies (12 atoms, 5×5×5 k-mesh, bands at 4 k-points): 10 s on 4 vCPUs (AMD EPYC).", "Our DFT code, r²SCAN DFPT Γ-point phonons, permittivity and Born charges with their ground state (12 atoms, 128 k-points, 520-point k-mesh for the density and further k-points of its own for the field's response): 2.2 min on 16 vCPUs (AMD EPYC).", "pydefect, finite-size charge corrections, 7 runs: 2 to 3 s each on 4 vCPUs (AMD EPYC), summing to 19 s.", "Its runs, timed or not, include those on the perfect crystal, and the semilocal search for the defect's structures."]}}